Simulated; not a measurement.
{"formula": "Fr2UO2S2", "space_group": "C2/m", "property": "band gap", "method": {"name": "HSE06, without phonons or spin–orbit coupling, but for the values that name the coupling", "program": "dft", "known_error": "In our three tests on gaps that end in an empty f level, HSE06 without spin–orbit coupling lay 0 to 1.1 eV above the measured optical gap."}, "notes": ["HSE06's band edges were sought on its k-mesh, at points where the ground state's bands lie at or near their edges, and where its own levels pointed to a narrower gap. So a place that symmetry doesn't fix is usually taken from those bands, and is only rough.", "The change that spin–orbit coupling makes to the gap is from HSE06 made self-consistent with it.", "Coordinates of k are in the reciprocal axes of the conventional cell.", "The remaining notes are on the crystal's structure and ground state.", "Nearly all the compounds of Fr from which the hull is built are copies of like elements' compounds, so a missing competing phase is likelier than usual."], "structure": {"cell": {"a": 13.663, "b": 4.139, "c": 7.924, "beta": 118.46}, "sites": [["Fr", "4i", 0.1751, 0, 0.686], ["U", "2a", 0, 0, 0], ["O", "4i", 0.1468, 0, 0.0607], ["S", "4i", 0.4617, 0, 0.7512]], "relaxed_in": "r²SCAN+rVV10", "starting_structure": "a guess, made by putting other elements into another crystal's structure, with its cell estimated from like compounds, by learned potentials and a fit to DFT's volumes"}, "values": {"band_gap_eV": 2.63, "gap_type": "indirect", "valence_top_at": "Γ", "conduction_bottom_at": "zone-boundary point k = (0.5, 0.5, −0.5)", "least_direct_gap_eV": 2.73, "least_direct_gap_at": "near k = (0, 0.48, 0)", "band_gap_with_spin_orbit_eV": 2.3, "least_direct_gap_with_spin_orbit_eV": 2.38}, "ground_state": {"method": "r²SCAN+rVV10", "program": "dft", "energy_above_hull_meV_per_atom": 0, "band_gap_eV": 1.65, "band_gap_with_spin_orbit_eV": 1.3, "magnetic_order": "none"}, "run_times": {"this_property": ["HSE06 single point with band energies, 2 runs (7 atoms): 52 s (30 k-points, bands at 3 k-points) and 3.2 min (54 k-points, bands at 9 k-points) on 16 vCPUs (AMD EPYC).", "HSE06+SOC single point with band energies (7 atoms, 30 k-points, bands at 3 k-points): 7.9 min on 32 vCPUs (Intel Xeon).", "Together these used 5.3 vCPU-hours."]}}